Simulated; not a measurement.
{"formula": "BaSr3O4", "space_group": "Cmmm", "property": "effective masses", "method": {"name": "r²SCAN without spin–orbit coupling or phonons, as the bare bands' conductivity masses, averaged over each edge's carriers at 300 K", "program": "The DFT code and BoltzTraP2 26.3.1", "known_error": "In our tests against HSE06 with spin–orbit coupling, r²SCAN's mean masses were 8% off for the electrons of 12 semiconductors and 13% off for the holes of nine, which were mostly too light."}, "notes": ["A carrier's mass is the harmonic mean over directions.", "The distance to the next band is the least at one k-point, among the states within 0.1 eV of the edge.", "Coordinates of k are in the reciprocal axes of the conventional cell.", "The remaining notes are on the crystal's structure and ground state.", "The gap in r²SCAN is typically 20 to 30% too narrow, by our tests."], "caution": "The crystal's structure or ground state is in some doubt; see the notes after the results.", "structure": {"cell": {"a": 7.45, "b": 10.522, "c": 3.715}, "sites": [["Ba", "2a", 0, 0, 0], ["Sr", "2b", 0.5, 0, 0], ["Sr", "4f", 0.25, 0.25, 0.5], ["O", "4h", 0.261, 0, 0.5], ["O", "4i", 0, 0.255, 0]], "relaxed_in": "r²SCAN", "starting_structure": "a calculated one from the Alexandria database"}, "values": {"electron_mass_mₑ": 0.56, "electron_masses_by_direction_mₑ": {"along b": 0.48, "along c": 0.6, "along a": 0.62}, "electron_density_of_states_mass_mₑ": 0.67, "effective_density_of_conduction_states_at_300_K_per_cm3": 1.4e+19, "conduction_bottom_at": "zone-boundary point k = (0, 1, 0.5)", "distance_to_the_next_conduction_band_eV": 0.09, "hole_mass_mₑ": 1.6, "hole_masses_by_direction_mₑ": {"along c": 1.1, "along a": 1.3, "along b": 5.9}, "hole_density_of_states_mass_mₑ": 3.1, "effective_density_of_valence_states_at_300_K_per_cm3": 1.4e+20, "valence_top_at": "zone-boundary point k = (0, 1, 0.5)", "distance_to_the_next_valence_band_eV": 0.0}, "ground_state": {"method": "r²SCAN", "program": "dft", "energy_above_hull_meV_per_atom": 26, "magnetic_order": "none"}, "notes_on_the_results": {"notes": ["The remaining notes are on the crystal's structure and ground state.", "Learned potentials relaxed some other structures of this formula and put them higher, and DFT didn't calculate them, so one may still be lower."]}, "run_times": {"this_property": ["r²SCAN single point with band energies, 2 runs (8 atoms, 54 k-points): 5 s (bands at 72 k-points) and 10 s (bands at 178 k-points) on 4 vCPUs (AMD EPYC).", "r²SCAN single point with band energies, 4 runs (8 atoms, 54 k-points): from 5 s (bands at 320 k-points) to 7 s (bands at 268 k-points) on 16 vCPUs, summing to 24 s.", "BoltzTraP2, band interpolation and Boltzmann transport (8 atoms, 8 bands, 746 irreducible k-points): 39 s on 4 vCPUs (AMD EPYC).", "Together these used 10 vCPU-minutes."]}}